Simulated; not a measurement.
{"formula": "YIr", "space_group": "Pm-3m", "property": "magnetic ordering temperature, exchange couplings and magnons", "method": {"name": "r²SCAN linear response, with a classical Monte Carlo", "program": "The DFT code and UppASD 6.0.2"}, "notes": ["The spins are turned slightly, with all the electrons free to relax, and the energy is mapped on E = −Σ J e·e over pairs of unit vectors, so a positive J favours parallel spins.", "The Curie–Weiss temperature is much rougher than an ordering temperature, and can have the wrong sign where couplings compete.", "A coupling's neighbours are the number of such pairs that an atom of its first site has, on average.", "The values leave out spin–orbit coupling."], "caution": "Some of these results are doubtful; see the notes after them.", "structure": {"cell": {"a": 3.417}, "sites": [["Y", "1a", 0, 0, 0], ["Ir", "1b", 0.5, 0.5, 0.5]], "relaxed_in": "r²SCAN", "starting_structure": "a measured one from the Crystallography Open Database"}, "values": {"neel_temperature_K": 79, "mean_field_temperature_K": 107, "curie_weiss_temperature_K": 101, "model_keeps_the_order": true, "magnon_bandwidth_meV": 661, "mean_spins_with_what_they_induce_μB": {"Ir": 0.12}, "chief_couplings": [{"pair": "Ir–Ir", "distance_Å": 3.42, "neighbours": 6, "spins": "33% opposed", "J_meV": 3.09}, {"pair": "Ir–Ir", "distance_Å": 4.83, "neighbours": 12, "spins": "67% opposed", "J_meV": -0.41}, {"pair": "Ir–Ir", "distance_Å": 5.92, "neighbours": 8, "spins": "opposed", "J_meV": -0.49}, {"pair": "Ir–Ir", "distance_Å": 6.83, "neighbours": 6, "spins": "parallel", "J_meV": 2.09}, {"pair": "Ir–Ir", "distance_Å": 7.64, "neighbours": 24, "spins": "33% opposed", "J_meV": -0.16}, {"pair": "Ir–Ir", "distance_Å": 10.25, "neighbours": 6, "spins": "33% opposed", "J_meV": 1.3}, {"pair": "Ir–Ir", "distance_Å": 10.25, "neighbours": 24, "spins": "33% opposed", "J_meV": 0.02}, {"pair": "Ir–Ir", "distance_Å": 13.67, "neighbours": 6, "spins": "parallel", "J_meV": 0.91}]}, "ground_state": {"method": "r²SCAN", "program": "dft", "energy_above_hull_meV_per_atom": 0, "magnetic_order": "antiferromagnetic", "kind_of_order_is_decided_in_this_method": false}, "notes_on_the_results": {"notes": ["No d or f shell in it has a moment of over 0.25 μB, so the model takes the atoms with the largest moments for its spins. Such moments needn't act as rigid spins, so its temperatures may be far off.", "In this calculation it is a metal.", "All of one atom's couplings add up to: Ir +28.8 meV. In such a sum each counts as positive where it favours this order. The model fades them out between 12 and 24 Å, and each sum is of the faded ones, though the chief couplings are given whole. Pairs that the crystal's symmetry relates have different couplings in this order, which no Heisenberg model on a rigid lattice would give. One cause may be that the order strains the cell, so that the pairs' lengths differ from those listed by up to 0.09 Å. The couplings are therefore averaged for all but the magnons, and then add up to: Ir +27.7 meV. In the model, parallel spins lie 0.82 meV per spin above this order, with the structure held.", "In the model this order is stable against every small turn, so no spiral, canting or other order lies lower.", "Moments this small change their size as they turn, which the model leaves out, so the temperatures may be wrong by a factor of two or more. Couplings that oppose this order cancel 46% of those that favour it. The Monte Carlo's figure is sensitive to errors in that share.", "The magnons are from linear spin-wave theory without anisotropy, and long waves travel at 85 km/s in the fastest direction and 24 in the slowest. But the long waves depend too much on distant couplings for that to be given as a value. The higher magnons would be broadened by the electrons' spin flips. The model holds these small moments at a fixed size, so its magnons may be far off.", "The response is on a k-mesh of 1,000 points, with a smearing of 0.1 eV.", "A metal's distant couplings converge slowly. In our test on 142 metals of up to 16 atoms, by the force theorem, a k-mesh 1.5 times as fine, with the couplings faded out by 36 Å, changed the mean-field temperature by a median 1%. It changed those stiffnesses and magnon speeds that we would give as values by a median 3%, and one in ten by over 14%, and it reversed the order's stability against small turns in 9 of the metals.", "With all its spins parallel, the crystal lies 3.1 meV per spin above this order in r²SCAN, which is far more than in the model. The long magnons' speed rests on that energy, so the model's is doubtful.", "The remaining notes are on the crystal's structure and ground state.", "The magnetic order is undecided, since the lowest states are too close to rank with confidence. DFT often gives a metal weak moments that the real one lacks, so this one's may not be real.", "In its magnetic order, a distortion strains the crystal by up to 0.9%, which is averaged out in the structure that is given."]}, "run_times": {"this_property": ["r²SCAN single point (4 atoms, 192 k-points, spin-polarised, light settings): 6 s on 4 vCPUs (Intel Xeon).", "r²SCAN single point with exchange couplings (4 atoms, 1,000 k-points, spin-polarised): 15 min on 4 vCPUs (Intel Xeon).", "UppASD, classical Heisenberg Monte Carlo temperature scan with the model's ground state and spin waves (2 spins and 1,406 couplings per cell, supercells of some thousands of spins): 8.0 min on 4 vCPUs (Intel Xeon).", "Together these used 92 vCPU-minutes."]}}